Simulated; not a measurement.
{"formula": "Sr8PtSi2O14", "space_group": "C2", "property": "surface energy and band edges", "of": {"face": "(2 0 -1)", "termination": "O, with SiO at 1.44 Å beneath it as cut"}, "method": {"name": "r²SCAN on a slab, with HSE06 for the band edges that are marked so", "program": "dft", "known_error": "In our tests on ten faces, ionisation energies were on average 0.4 eV off in HSE06 and 0.8 in r²SCAN, and up to 1.1 and 1.7 too low (MgO), and seven faces' affinities 0.3 and 0.4 eV off on average, and up to 0.9 and 1.2; the surface energy is untested."}, "notes": ["The band edges are the crystal's own, and leave out the face's states in the gap.", "The cut isn't flat, but goes round some atoms.", "The cut breaks 25.3 Sr–O (2.53 to 3.06 Å) bonds per nm², for the two new faces together.", "The slab is bare and stoichiometric. A learned potential (PET-OMat) chose its cut and starting positions, from which r²SCAN relaxed it, with its middle held. A reconstruction may have been missed.", "The values leave out spin–orbit coupling.", "The remaining notes are on the crystal's structure and ground state.", "In our tests on compounds of Rh, Ir, Pd, Pt or Au with oxygen or a halogen, the gap in r²SCAN was typically 30 to 50% narrower than HSE06's, which may itself be too wide."], "values": {"surface_energy_J_per_m2": 1.02, "ionisation_energy_eV": 5.01, "electron_affinity_eV": 2.29, "ionisation_energy_hse06_eV": 5.86, "electron_affinity_hse06_eV": 1.82, "gap_at_face_eV": 2.59, "empty_surface_states_below_conduction_bottom_eV": 0.14, "tensile_surface_stress_averaged_over_directions_N_per_m": 0.8, "outer_atoms_move_out_from_slab_middle_A": {"O": -0.4}}, "structure": {"cell": {"a": 18.93, "b": 5.729, "c": 7.183, "beta": 110.54}, "sites": [["Sr", "4c", 0.0225, 0, 0.8007], ["Sr", "4c", 0.0924, 0.4808, 0.4596], ["Sr", "4c", 0.167, 0.5014, 0.9956], ["Sr", "4c", 0.1852, 0.9958, 0.292], ["Pt", "2a", 0, 0.5003, 0], ["Si", "4c", 0.1712, 0.9787, 0.7063], ["O", "4c", 0.0383, 0.5033, 0.7598], ["O", "4c", 0.0802, 0.261, 0.1414], ["O", "4c", 0.0799, 0.7381, 0.1406], ["O", "4c", 0.0874, 0.0205, 0.541], ["O", "4c", 0.1737, 0.0283, 0.9315], ["O", "4c", 0.1974, 0.7086, 0.6965], ["O", "4c", 0.2302, 0.1551, 0.6565]], "relaxed_in": "r²SCAN", "starting_structure": "a calculated one from the Materials Project", "slab": {"atoms": 75, "thickness_A": 19.8, "surface_cell": {"a": 5.73, "b": 10.08, "gamma": 73.5}}}, "ground_state": {"method": "r²SCAN", "program": "dft", "energy_above_hull_meV_per_atom": 3, "magnetic_order": "none"}, "run_times": {"this_property": ["The learned potential PET-OMat, first guess at the structure, which DFT may not use (25 atoms): 15 s on 4 vCPUs (AMD EPYC).", "The learned potential PET-OMat, screening and relaxations of candidate slabs, 4 runs (at most 128 atoms): from 3.0 min (1 face) to 9.2 min (14 faces) on 16 vCPUs, summing to 21 min.", "r²SCAN relaxation in a fixed cell, 6 runs (9 k-points, cell with vacuum): from 46 s (50 atoms, 6 steps) to 84 s (75 atoms, 7 steps) on 16 vCPUs (AMD EPYC), summing to 6.5 min.", "r²SCAN single point, 9 runs: from 16 s (25 atoms, 4×4×4 k-mesh) to 71 s (75 atoms, 16 k-points, cell with vacuum) on 16 vCPUs (AMD EPYC), summing to 6.0 min.", "r²SCAN single point, 3 runs: from 36 s (25 atoms, 32 k-points) to 67 s (50 atoms, 6 k-points, cell with vacuum) on 4 vCPUs (AMD EPYC), summing to 2.5 min.", "r²SCAN single point with band energies, 3 runs (75 atoms, cell with vacuum): from 2.3 min (8 k-points, bands at 18 k-points) to 2.7 min (12 k-points, bands at 22 k-points) on 16 vCPUs (AMD EPYC), summing to 7.4 min.", "r²SCAN single point with band energies, 2 runs (25 atoms, bands at 1 k-point): 24 s (36 k-points) and 26 s (30 k-points) on 4 vCPUs (AMD EPYC).", "HSE06 single point with band energies (25 atoms, 36 k-points, bands at 3 k-points): 78 s on 16 vCPUs (AMD EPYC).", "HSE06 single point, 3 runs (50 atoms, cell with vacuum): from 13 min (6 k-points) to 36 min (9 k-points) on 16 vCPUs (AMD EPYC), summing to 79 min.", "Together these used 33 vCPU-hours.", "These runs were for 3 cuts of its faces together."]}}